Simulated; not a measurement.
{"material": "amorphous Al₃₉Zn₃₅In₂₆ oxide", "nominal_atomic_percent": {"Al": 16.77, "In": 11.18, "O": 56.99, "Zn": 15.05}, "how_its_cells_were_made": "The learned potential PET-MAD-S 1.6 cooled 6 melts of about 100 atoms (starting temperature 3100 to 3500 K) at 67 to 77 K/ps, with its pressure corrected to DFT's, to 45% of their starting temperature, and then to 300 K in a few ps. VASP, in r²SCAN+rVV10 without spin, then relaxed each glass's atoms and volume at 0 K. Springs kept the hot anions from pairing. So fast a quench leaves more disorder than a real glass has, and the composition may really crystallise or unmix.", "cell": "Number 2 of 6. One cell's values scatter about the glass's.", "atoms_in_the_cell": {"Al": 17, "In": 11, "O": 57, "Zn": 15}, "structure": {"method": "A learned potential's quench, last relaxed in r²SCAN+rVV10 by our DFT code.", "cubic_cell_side_angstrom": 10.535, "positions_angstrom": {"Al": [[8.64, 7.23, 7.19], [7.53, 0.45, 10.44], [8.11, 3.72, 6.59], [5.55, 5.99, 6.78], [6.89, 2.61, 1.59], [3.03, 4.3, 7.12], [1.56, 2.43, 9.51], [1.7, 5.72, 3.57], [1.83, 7.52, 1.03], [9.93, 0.54, 5.13], [2.08, 9.81, 3.67], [9.81, 1.75, 8.16], [10.2, 8.21, 4.37], [9.94, 2.39, 0.92], [9.92, 5.52, 1.54], [7.11, 1.58, 4.52], [3.66, 3.58, 1.27]], "In": [[7.39, 5.9, 4.15], [4.6, 7.56, 3.31], [5.75, 8.63, 7.89], [5.83, 3.77, 9.25], [0.02, 9.63, 8.38], [2.57, 7.4, 5.97], [0.69, 6.67, 8.85], [1.86, 2.67, 4.02], [4.97, 8.71, 0.42], [10.22, 9.65, 1.43], [4.6, 4.25, 4.02]], "O": [[6.0, 4.92, 5.49], [0.84, 4.46, 4.47], [4.6, 7.43, 6.44], [8.3, 1.14, 8.93], [9.76, 5.94, 7.6], [10.4, 3.05, 9.82], [8.44, 5.86, 2.4], [3.68, 10.39, 7.19], [1.52, 8.34, 7.66], [10.13, 3.8, 1.91], [9.73, 3.24, 7.23], [2.02, 6.21, 10.25], [0.8, 0.95, 8.89], [6.04, 1.26, 0.69], [5.29, 2.0, 8.32], [4.27, 7.87, 9.14], [3.37, 8.98, 4.53], [1.89, 5.61, 7.07], [5.44, 9.45, 2.29], [0.64, 8.49, 10.35], [0.54, 9.8, 4.6], [5.47, 1.0, 4.41], [7.13, 3.93, 0.4], [7.47, 2.82, 3.3], [7.44, 4.33, 8.1], [7.33, 2.27, 6.11], [6.44, 9.95, 6.51], [4.48, 4.58, 0.1], [5.64, 5.67, 2.86], [9.29, 8.51, 2.91], [0.98, 7.11, 4.61], [6.63, 7.86, 4.04], [8.34, 9.54, 0.58], [8.99, 7.94, 5.63], [9.55, 6.01, 10.38], [0.88, 6.34, 2.08], [4.52, 4.99, 7.85], [6.21, 9.92, 9.51], [4.98, 2.87, 2.29], [9.87, 0.44, 6.87], [2.72, 4.14, 2.69], [2.45, 3.01, 8.13], [10.5, 1.98, 4.38], [6.94, 6.9, 7.4], [1.65, 9.08, 2.14], [3.32, 6.09, 4.31], [3.59, 7.42, 1.44], [8.32, 0.28, 4.44], [8.72, 4.71, 5.25], [2.73, 0.88, 3.19], [6.69, 7.4, 0.6], [8.38, 1.66, 1.03], [3.39, 10.21, 10.36], [8.94, 8.37, 8.48], [3.37, 3.24, 5.64], [0.44, 1.02, 1.28], [2.69, 2.42, 0.33]], "Zn": [[9.39, 3.51, 3.74], [4.88, 0.79, 2.6], [6.9, 1.01, 7.54], [4.76, 0.88, 9.78], [3.82, 6.09, 9.7], [2.31, 0.57, 1.16], [7.39, 8.57, 2.25], [4.66, 10.16, 5.49], [9.04, 4.52, 9.19], [3.67, 1.74, 7.16], [0.13, 4.84, 6.21], [7.51, 9.19, 5.1], [6.72, 5.59, 1.25], [2.93, 9.33, 8.65], [8.36, 7.71, 10.22]]}}, "density": {"method": "The volume that VASP's r²SCAN+rVV10 gave after the learned potential's quench.", "known_error": "It was 4% from the measured density (root mean square) in 45 oxide glasses and dense films.", "g_per_cm3": 5.13}, "thermal_conductivity": {"method": "Calculated by the harmonic theory of Allen and Feldman, in r²SCAN+rVV10 without spin, by our plane-wave PAW DFT code. That relaxed the cell's atoms again at its volume, to 0.003 eV/Å, and found its force constants by perturbation theory, at 500 eV and Γ. They were interpolated to 4×4×4 wavevectors, with the long-ranged forces of the Born charges. A mode's diffusivity sums its couplings to the others by the heat flux, and we gave that sum's delta function a Gaussian's standard deviation of 1.2 meV, which is four spacings of the lower half of the modes. The modes have Bose–Einstein statistics, and the structure is frozen at every temperature. Anharmonicity, the long free paths of sound waves, any electrons' heat and a film's interfaces are left out.", "known_error": "It usually reads low, and it failed its check on films. For about 55 bulk oxide glasses at room temperature, it gave a median 0.8 of the measured value, and 0.65 to 1.1 for eight in ten. About a quarter of those were measured as diffusivities, which we multiplied by our own heat capacities. For 19 oxide and nitride films the median was 0.8 too, but that range was 0.5 to 1.6, and it predicted the changes between one laboratory's films no better than assuming none. In–Zn and In–Ga–Zn oxides read 0.45 to 0.75, and no oxide of Hf or Zr could be checked. Other temperatures are nearly unchecked, and the cold values can be much lower still, as Si₃N₄'s was at 100 K.", "at_300_k_w_per_m_k": 0.851, "along_x_y_and_z_at_300_k_w_per_m_k": [0.854, 0.826, 0.873], "by_temperature_w_per_m_k": {"100 K": 0.43, "150 K": 0.595, "200 K": 0.711, "250 K": 0.793, "300 K": 0.851, "400 K": 0.924, "500 K": 0.964, "600 K": 0.988}}, "dielectric_response": {"method": "Perturbation theory in r²SCAN+rVV10 by our DFT code, on a shifted 2×2×2 mesh, with the ions' part from the harmonic modes at Γ. One soft mode can dominate that part in a cell.", "known_error": "These weren't themselves checked against measurements. In 356 oxide cells both constants were a median 2% above those of a method in VASP, whose static constant erred by about 25% against measured oxides. That one was 1.6 to 1.8 times too high for five of nine films with much La or Zr, and only 0.4 to 0.6 of the four highest measured constants, those of Nb₂O₅, SrTa₂O₆, LaLuO₃ and a bismuth borate.", "electronic_dielectric_constant": 3.63, "static_dielectric_constant": 13.1, "mean_born_charges_e": {"Al": 2.78, "In": 3.14, "O": -1.99, "Zn": 2.12}}, "run_times": ["r²SCAN+rVV10 relaxation, perturbation theory with a field and Allen–Feldman sums in our DFT code (100 atoms): 436 s on 16 vCPUs (AMD EPYC)."]}